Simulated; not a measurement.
{"formula": "Zr2InAl2", "space_group": "P4/mbm", "property": "optical response and colour of a metal", "method": {"name": "r²SCAN", "program": "dft", "known_error": "In our tests on 21 metals, its reflectance near 633 nm missed the measured one by 4 percentage points in the median, but by 19 to 28 in copper, TiN and AuAl₂, and in an earlier test by 38 in VN."}, "notes": ["The spectrum is that of independent particles, without local fields or spin–orbit coupling. The free electrons' damping isn't calculated, but taken as 0.1 eV. The transitions between bands are smeared by 0.1 eV, and their lifetimes, which would smooth peaks and dips, are left out.", "A reflectance is a flat surface's at normal incidence, and the colour is that of its mirror reflection in daylight. They and ε are means over polarisations. The film is free-standing and has that mean ε, and the sunlight is AM1.5G. The sphere is far smaller than the wavelength, and a value for a range is a mean over photon energy.", "The lowest plasmon is taken as the first energy at which ε₁ rises through zero with an ε₂ under 2, or under 5 if that zero is sharp. The strongest peak of energy loss can lie far higher. Over 8 eV ε₁ often grazes zero, so the plasmon can be many eV wide, and another zero could have counted. Its energy hasn't been tested against measurement."], "values": {"unscreened_plasma_energy_of_free_electrons_eV": 2.84, "least_unscreened_plasma_energy_over_polarisations_eV": 2.63, "polarisation_of_plasmon_and_onset": "along c", "lowest_plasmon_eV": 14.86, "interband_onset_eV": null, "reflectance_percent": {"450 nm": 51, "550 nm": 50, "633 nm": 49, "650 nm": 50}, "permittivity_at_633_nm": {"ε1": 6.6, "ε2": 19}, "interband_ε2": {"0.5 eV": 51, "0.75 eV": 31, "1 eV": 26, "1.25 eV": 28, "1.5 eV": 23, "2 eV": 19, "3 eV": 15, "5 eV": 12}, "colour_CIELAB": {"L*": 76, "a*": 0, "b*": -1, "C*": 1}, "sunlight_absorbed_by_an_opaque_piece_percent": 47, "daylight_through_a_10_nm_film_percent": 23, "width_of_hyperbolic_range_eV": 0.0, "absorption_of_a_small_sphere_in_water_um2_per_um3": {"400 to 700 nm": 12, "700 to 1350 nm": 5.1}, "mean_interband_ε2_from_800_to_2500_nm": 30}, "structure": {"cell": {"a": 7.025, "c": 4.039}, "sites": [["Zr", "4g", 0.1744, 0.6744, 0], ["In", "2b", 0, 0, 0.5], ["Al", "4h", 0.3751, 0.8751, 0.5]], "relaxed_in": "r²SCAN", "starting_structure": "a calculated one from the Alexandria database"}, "ground_state": {"method": "r²SCAN", "program": "dft", "energy_above_hull_meV_per_atom": 99, "magnetic_order": "none"}, "notes_on_the_results": {"notes": ["The free electrons' plasma energy is 2.84 eV (2.6 across c and 3.2 along c). The plasmon is given for light polarised along c, where the crystal conducts best. That polarisation's ε₁ first rises through zero at 0.65 eV, but with an ε₂ of 27 that is too damped to count as a plasmon. The lowest zero that is sharp, or has little loss, is the plasmon at 14.86 eV.", "For light polarised along c, the ε₂ of the transitions between bands is already over 1 at 0.3 eV, the lowest energy that is looked at, so no onset is given. A clear window, in which it stays under 1 just above the plasmon, is looked for only where the plasmon lies under 5 eV.", "At 633 nm, depending on the polarisation, it reflects 51% across c and 45% along c, a contrast of 6 points.", "The absorption of a small sphere of it in water has no strong, clear peak between 0.5 and 5 eV, but rises to 41 μm² per μm³ by 5 eV. The sphere's plasmon needs ε₁ near −3.5 and a small ε₂.", "From 3.69 eV to 5.16 eV, ε₁ is negative for one polarisation and positive for another, and that is the widest of several such stretches. But to count as hyperbolic it has to be larger in size than ε₂ in both, and no such range is 0.05 eV wide. Within that stretch it comes nearest at 4.00 eV, where ε is 1.1 + 11i across c and −4.4 + 15i along c."]}, "run_times": {"this_property": ["r²SCAN single point with independent-particle optics (10 atoms, 300 k-points, 150-point k-mesh for the optics, 123 bands, k·p interpolation between the k-points): 91 s on 4 vCPUs (Intel Xeon)."]}}